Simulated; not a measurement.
{"formula": "SrMg2InGe", "space_group": "I4mm", "property": "surface energy and work function", "of": {"face": "(0 0 1)", "terminations": ["half a plane of Sr, with Ge at 1.31 Å beneath it as cut", "half a plane of Sr, with In at 1.40 Å beneath it as cut"]}, "method": {"name": "r²SCAN on a slab", "program": "dft", "known_error": "In our r²SCAN tests, work functions were 0.2 eV too low on average and up to 0.7 (37 faces of 16 crystals), and five elements' mean surface energies within 21% of measurement; compounds' are untested."}, "notes": ["The surface stress is rough: in our test on one face of a metal, it went from 0.8 to 1.9 N/m with the mesh and the thickness.", "The cut leaves half of one plane on each side, and a face that ends in a whole plane can have very different values.", "The cut breaks 19.1 Sr–Mg (3.68 to 3.94 Å), 9.6 Sr–Ge (3.49 Å), 9.6 Sr–In (3.52 Å) and 4.8 In–Ge (2.71 Å) bonds per nm², for the two new faces together.", "The slab's two sides differ, so its energy and stress are their means, and any pair of numbers is in the order of the terminations.", "The slab is bare and stoichiometric. A learned potential (PET-OMat) chose its cut and starting positions, from which r²SCAN relaxed it, with its middle held. A reconstruction may have been missed, and no other thickness was tried."], "values": {"mean_surface_energy_J_per_m2": 0.91, "work_function_eV": [2.93, 3.05], "mean_tensile_surface_stress_averaged_over_directions_N_per_m": 0.9, "outer_atoms_move_out_from_slab_middle_A": [{"Sr": -0.25}, {"Sr": -0.13}]}, "structure": {"cell": {"a": 4.573, "c": 12.198}, "sites": [["Sr", "2a", 0, 0, 0], ["Mg", "4b", 0, 0.5, 0.2366], ["In", "2a", 0, 0, 0.3854], ["Ge", "2a", 0, 0, 0.6074]], "relaxed_in": "r²SCAN", "starting_structure": "a calculated one from the Open Quantum Materials Database", "slab": {"atoms": 30, "thickness_A": 18.3, "surface_cell": {"a": 4.57, "b": 9.15, "gamma": 90.0}}}, "ground_state": {"method": "r²SCAN", "program": "dft", "energy_above_hull_meV_per_atom": 14, "magnetic_order": "none"}, "notes_on_the_results": {"notes": ["Another cut of this face gives 0.94 J/m², as the mean of its two sides."]}, "run_times": {"this_property": ["The learned potential PET-OMat, first guess at the structure, which DFT may not use (5 atoms): 9 s on 4 vCPUs (AMD EPYC).", "The learned potential PET-OMat, screening and relaxations of candidate slabs, 3 runs (at most 112 atoms): from 37 s (1 face) to 2.8 min (12 faces) on 16 vCPUs, summing to 4.1 min.", "r²SCAN relaxation in a fixed cell, 5 runs (cell with vacuum): from 23 s (15 atoms, 64 k-points, 5 steps) to 2.6 min (40 atoms, 24 k-points, 5 steps) on 16 vCPUs (Intel Xeon), summing to 6.3 min.", "r²SCAN single point, 6 runs: from 54 s (10 atoms, 768 k-points) to 2.2 min (40 atoms, 48 k-points, cell with vacuum) on 16 vCPUs (Intel Xeon), summing to 8.9 min.", "r²SCAN single point, 4 runs: from 69 s to 2.0 min (both of those: 5 atoms, 1,584 k-points) on 4 vCPUs (Intel Xeon), summing to 6.0 min.", "Together these used 5.6 vCPU-hours.", "These runs were for 5 cuts of its faces together."]}}